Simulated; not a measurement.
{"material": "amorphous SiO₂/largely crystalline HfO₂ with an oxide layer of Ga", "family": "dipole layers between amorphous silica and largely crystalline hafnia", "design": {"dopant": "Ga", "codopant": null, "share": 50}, "added_cations_1e14_per_cm2": {"Ga": 7.26}, "method": "Learned potentials made this structure. NEP89 quenched the two films, and PET-MAD relaxed them, and then, with every mass set to 25 u, melted the middle of the stack at 5000 K, held it at 3200 K for 4.5 ps, cooled it to 1400 K in 9 ps and then to 100 K, and relaxed it. r²SCAN at 500 eV (PAW, Γ point, dipole correction) then relaxed it for up to 12 steps, towards 0.12 eV/Å. Atoms tagged 0 stayed where the potentials put them, and those tagged 2 moved as one body. The undoped stacks' and crystalline oxides' values were calculated beforehand in the DFT code, with the same PAW files. A threshold shift is the vacuum step of a blank, which is the same stack with a layer of HfO₂, less this stack's.", "check_against_measurements": "This method missed its check: for six elements, differences between mean shifts were 0.32 V off, where 0.25 was allowed and predicting no change gives 0.44. That supports a large change's direction, and not its size. The other quantities are unchecked. No measured shift was compared for Ga.", "limits": "There is no silicon channel, gate metal or fixed charge, and the layer was put at the interface by hand. The potentials have no explicit long-range electrostatics. PET-MAD's energies favour large dipoles more than r²SCAN's do, so it probably exaggerates differences between layers. The slab's free faces can set its gap. The melt's height is fixed by an assumed volume for each oxide, which the added thickness mostly repeats.", "note": "This is one small glass. Its step scatters from glass to glass by 0.6 to 1.2 V, depending on the layer, so only the mean of many is a prediction. A state's shares are as the DFT code divides it among the atoms, and another division would give other shares.", "zero_of_the_shifts": "The blank only adds HfO₂ to HfO₂, which should shift nothing, yet its vacuum step lies 0.26 ± 0.05 V from that of the stack with no layer, for an unknown cause. So the zero of these shifts is unsure by about that much, and those from the blank were mostly more negative than the measured ones.", "threshold_shift_of_all_cells_V": {"mean": 0.137, "standard_error": 0.067, "cells": 128, "mean_from_the_stack_with_no_layer": 0.402}, "r2SCAN": {"vacuum_step_hafnia_less_silica_eV": -1.909, "slab_gap_eV": 3.839, "highest_filled_state_shares": {"O": 0.95, "Si": 0.01, "Hf": 0.01, "Ga": 0.03}, "lowest_empty_state_shares": {"O": 0.53, "Si": 0.02, "Hf": 0.09, "Ga": 0.36}, "threshold_shift_V": 0.68, "largest_force_left_eV_per_angstrom": 0.08, "dopants": {"Ga": {"effective_coordination_number": 4.03, "oxygen_bond_angstrom": 1.875, "share_of_its_oxygens_on_Si": 0.32, "share_of_its_oxygens_on_Hf": 0.55}}, "Si_O_Si_bridges": 44, "oxygens_on_one_Si": 8, "O_O_bonds": 0}, "structure_from_the_learned_potentials": {"cell_angstrom": [10.5, 10.5, 29.0], "elements": "O Si O O Si Si O O O O O Si O Si O Si O O Si O O O O Si Si O Si O Si O Si O O O Si Si O O Si O O O Si O Si O Si Si Si O O O Si Si O O O Si O O O O O O O Si O O O O O O O O O Hf Hf O O O O O O O O Hf O O O O O O O Hf O O O O O O Hf Hf O O O O Hf O Hf Hf O O O Hf Hf O O O O Hf O O O Hf O Hf O O O Hf Hf Hf O Hf O Hf O Hf Hf Hf Hf O O Hf Ga O O O O O Ga O Ga O Ga O Ga Ga Ga Ga O O O O", "tags": "10000011001001100010110110111100101010111001000100110000111000100000101021221112222212211222121221111221111112211112122111212222222222111122111111111111111111111111", "positions_angstrom": [[8.349, 9.437, 9.811], [5.124, 1.172, 6.416], [5.323, 3.706, 8.754], [8.865, 1.651, 6.119], [7.66, 2.62, 6.638], [10.136, 1.412, 7.089], [7.707, 2.524, 12.274], [3.854, 0.15, 10.83], [8.237, 4.099, 6.386], [4.528, 6.225, 8.76], [0.4, 7.497, 17.504], [8.641, 9.618, 8.246], [7.549, 8.554, 5.394], [4.86, 10.328, 12.085], [2.768, 3.503, 12.558], [0.167, 6.698, 8.78], [8.772, 8.165, 7.544], [3.753, 8.69, 9.221], [2.892, 10.004, 9.668], [9.89, 0.076, 7.968], [9.663, 3.939, 10.213], [1.547, 0.855, 12.53], [0.75, 8.021, 7.984], [9.094, 8.717, 13.083], [0.561, 0.169, 11.45], [2.434, 0.303, 8.28], [7.253, 8.717, 10.782], [8.125, 7.977, 11.937], [2.202, 4.034, 11.097], [3.431, 4.565, 10.243], [5.025, 7.752, 8.805], [9.002, 6.321, 5.576], [6.031, 1.948, 10.491], [10.246, 2.674, 8.118], [8.776, 3.539, 12.925], [6.013, 2.256, 8.951], [8.105, 3.864, 14.39], [3.163, 4.462, 7.357], [10.495, 2.631, 9.746], [1.092, 5.108, 11.551], [6.266, 9.772, 11.49], [3.552, 1.296, 6.036], [1.809, 5.321, 7.055], [10.035, 9.722, 12.249], [9.44, 5.14, 6.604], [1.423, 5.681, 8.608], [2.34, 0.419, 6.67], [10.046, 5.257, 11.105], [8.935, 7.883, 5.936], [7.305, 10.165, 7.522], [1.484, 9.746, 10.446], [10.212, 2.907, 13.053], [4.047, 4.688, 8.749], [1.264, 8.144, 6.435], [5.156, 1.198, 8.054], [0.493, 4.634, 6.334], [6.267, 7.799, 9.866], [6.099, 2.448, 12.031], [10.195, 1.232, 10.511], [9.471, 5.82, 8.082], [0.996, 1.225, 6.264], [10.416, 8.448, 5.531], [1.71, 2.84, 15.133], [2.024, 6.709, 6.188], [6.22, 2.295, 5.926], [6.49, 9.203, 6.473], [7.465, 2.416, 8.242], [5.609, 8.139, 7.329], [10.107, 6.699, 10.306], [2.268, 9.375, 6.148], [1.553, 2.889, 10.158], [5.518, 10.246, 5.739], [4.401, 5.064, 23.556], [0.356, 5.103, 19.944], [6.885, 10.312, 21.788], [8.36, 3.313, 23.175], [10.037, 6.89, 19.317], [7.264, 8.297, 16.643], [5.309, 3.404, 18.027], [1.635, 3.31, 21.789], [4.403, 8.562, 23.552], [6.882, 3.314, 21.792], [9.608, 3.321, 21.588], [4.403, 1.563, 23.553], [4.933, 4.529, 15.051], [5.77, 5.064, 22.082], [4.361, 10.315, 21.595], [3.04, 5.094, 19.557], [2.619, 3.071, 17.793], [1.636, 6.81, 21.791], [1.961, 1.558, 23.603], [9.655, 1.565, 23.541], [7.881, 0.196, 18.608], [0.522, 5.06, 22.074], [0.011, 1.574, 19.861], [7.215, 8.564, 23.604], [1.96, 5.057, 23.604], [7.756, 3.022, 18.869], [5.408, 10.325, 17.909], [5.351, 1.514, 19.87], [1.459, 1.486, 18.287], [0.525, 8.559, 22.072], [4.357, 6.815, 21.597], [0.071, 3.117, 17.74], [8.509, 8.299, 19.323], [2.006, 8.316, 15.524], [6.457, 1.637, 18.031], [3.323, 6.318, 13.334], [6.839, 8.932, 18.392], [0.526, 1.559, 22.071], [7.216, 1.562, 23.602], [4.748, 7.616, 15.393], [3.036, 8.318, 18.89], [9.634, 10.109, 19.464], [3.886, 3.293, 19.47], [1.961, 8.561, 23.603], [5.466, 8.539, 19.893], [6.884, 6.812, 21.793], [1.638, 10.31, 21.786], [1.416, 4.152, 16.474], [7.398, 6.625, 14.4], [8.588, 5.462, 18.967], [9.654, 5.065, 23.548], [9.602, 3.566, 19.426], [9.656, 8.561, 23.543], [8.361, 6.811, 23.176], [4.356, 3.318, 21.598], [9.608, 6.814, 21.587], [7.214, 5.062, 23.606], [3.106, 3.309, 23.182], [8.362, 10.311, 23.173], [5.773, 1.562, 22.081], [9.611, 10.313, 21.587], [3.108, 10.309, 23.179], [0.433, 8.598, 20.008], [6.744, 4.855, 18.404], [2.791, 1.487, 19.806], [4.109, 6.695, 19.508], [3.107, 6.809, 23.182], [5.774, 8.563, 22.081], [4.019, 10.273, 19.383], [2.67, 5.64, 16.441], [7.33, 4.882, 16.501], [6.632, 8.288, 14.821], [4.145, 4.709, 13.304], [7.996, 9.475, 14.015], [8.977, 5.08, 12.316], [9.993, 7.727, 14.027], [5.282, 6.343, 17.832], [10.338, 5.501, 15.682], [3.383, 7.943, 14.167], [6.588, 1.959, 16.115], [1.41, 2.402, 13.416], [5.611, 5.135, 20.048], [0.462, 7.282, 15.525], [5.524, 3.89, 12.445], [4.428, 5.972, 16.175], [1.79, 8.876, 17.49], [6.5, 3.577, 15.376], [8.553, 5.502, 15.193], [0.297, 10.279, 17.865], [5.277, 1.253, 12.8], [2.761, 0.017, 17.72], [4.38, 9.25, 13.235]]}, "structure_after_r2SCAN": {"cell_angstrom": [10.5, 10.5, 29.0], "elements": "O Si O O Si Si O O O O O Si O Si O Si O O Si O O O O Si Si O Si O Si O Si O O O Si Si O O Si O O O Si O Si O Si Si Si O O O Si Si O O O Si O O O O O O O Si O O O O O O O O O Hf Hf O O O O O O O O Hf O O O O O O O Hf O O O O O O Hf Hf O O O O Hf O Hf Hf O O O Hf Hf O O O O Hf O O O Hf O Hf O O O Hf Hf Hf O Hf O Hf O Hf Hf Hf Hf O O Hf Ga O O O O O Ga O Ga O Ga O Ga Ga Ga Ga O O O O", "tags": "10000011001001100010110110111100101010111001000100110000111000100000101021221112222212211222121221111221111112211112122111212222222222111122111111111111111111111111", "positions_angstrom": [[8.346, 9.467, 9.807], [5.124, 1.172, 6.416], [5.323, 3.706, 8.754], [8.865, 1.651, 6.119], [7.66, 2.62, 6.638], [10.136, 1.412, 7.089], [7.66, 2.62, 12.29], [3.826, 0.18, 10.817], [8.237, 4.099, 6.386], [4.528, 6.225, 8.76], [0.288, 7.734, 17.376], [8.641, 9.618, 8.246], [7.549, 8.554, 5.394], [4.868, 10.403, 12.038], [2.706, 3.568, 12.557], [0.167, 6.698, 8.78], [8.772, 8.165, 7.544], [3.753, 8.69, 9.221], [2.88, 10.001, 9.658], [9.89, 0.076, 7.968], [9.635, 3.959, 10.204], [1.506, 0.917, 12.522], [0.75, 8.021, 7.984], [8.99, 8.804, 13.054], [0.541, 0.195, 11.446], [2.434, 0.303, 8.28], [7.233, 8.75, 10.747], [8.092, 8.02, 11.901], [2.17, 4.057, 11.075], [3.419, 4.563, 10.237], [5.025, 7.752, 8.805], [9.002, 6.321, 5.576], [6.021, 1.99, 10.5], [10.246, 2.674, 8.118], [8.725, 3.649, 12.92], [6.013, 2.256, 8.951], [8.032, 4.1, 14.33], [3.163, 4.462, 7.357], [10.464, 2.644, 9.745], [1.067, 5.149, 11.502], [6.251, 9.829, 11.427], [3.552, 1.296, 6.036], [1.809, 5.321, 7.055], [10.055, 9.719, 12.262], [9.44, 5.14, 6.604], [1.423, 5.681, 8.608], [2.34, 0.419, 6.67], [10.018, 5.296, 11.066], [8.935, 7.883, 5.936], [7.305, 10.165, 7.522], [1.472, 9.773, 10.446], [10.147, 2.989, 13.06], [4.047, 4.688, 8.749], [1.264, 8.144, 6.435], [5.156, 1.198, 8.054], [0.493, 4.634, 6.334], [6.26, 7.805, 9.862], [6.06, 2.526, 12.033], [10.157, 1.251, 10.519], [9.471, 5.82, 8.082], [0.996, 1.225, 6.264], [10.416, 8.448, 5.531], [1.601, 2.938, 15.12], [2.024, 6.709, 6.188], [6.22, 2.295, 5.926], [6.49, 9.203, 6.473], [7.465, 2.416, 8.242], [5.609, 8.139, 7.329], [10.084, 6.743, 10.288], [2.268, 9.375, 6.148], [1.52, 2.902, 10.158], [5.518, 10.246, 5.739], [4.207, 5.327, 23.392], [0.189, 5.359, 19.792], [6.692, 10.576, 21.625], [8.166, 3.576, 23.012], [9.866, 7.14, 19.165], [7.025, 8.619, 16.431], [5.157, 3.661, 17.859], [1.442, 3.573, 21.626], [4.209, 8.825, 23.389], [6.689, 3.577, 21.629], [9.414, 3.584, 21.424], [4.21, 1.826, 23.39], [4.778, 4.716, 14.991], [5.577, 5.327, 21.919], [4.167, 10.578, 21.432], [2.883, 5.371, 19.41], [2.46, 3.366, 17.682], [1.442, 7.072, 21.628], [1.767, 1.821, 23.44], [9.462, 1.828, 23.378], [7.727, 0.447, 18.444], [0.328, 5.323, 21.911], [-0.142, 1.824, 19.696], [7.021, 8.827, 23.44], [1.766, 5.32, 23.441], [7.599, 3.284, 18.72], [5.251, 10.608, 17.75], [5.194, 1.79, 19.719], [1.318, 1.751, 18.118], [0.331, 8.822, 21.909], [4.163, 7.078, 21.434], [-0.086, 3.364, 17.596], [8.354, 8.553, 19.106], [1.845, 8.559, 15.343], [6.321, 1.895, 17.875], [3.26, 6.466, 13.226], [6.671, 9.195, 18.199], [0.332, 1.822, 21.908], [7.022, 1.825, 23.439], [4.564, 7.821, 15.361], [2.873, 8.59, 18.72], [9.472, 10.369, 19.29], [3.743, 3.568, 19.307], [1.767, 8.824, 23.44], [5.299, 8.81, 19.729], [6.691, 7.076, 21.63], [1.444, 10.573, 21.623], [1.241, 4.366, 16.326], [7.108, 6.852, 14.224], [8.434, 5.71, 18.82], [9.46, 5.328, 23.385], [9.441, 3.821, 19.267], [9.462, 8.824, 23.38], [8.168, 7.074, 23.013], [4.162, 3.581, 21.434], [9.414, 7.077, 21.424], [7.02, 5.326, 23.442], [2.912, 3.572, 23.018], [8.168, 10.574, 23.01], [5.579, 1.825, 21.918], [9.417, 10.576, 21.424], [2.914, 10.572, 23.016], [0.25, 8.851, 19.855], [6.596, 5.111, 18.244], [2.636, 1.738, 19.639], [3.948, 6.963, 19.349], [2.914, 7.072, 23.018], [5.58, 8.826, 21.918], [3.869, 10.542, 19.209], [2.467, 5.895, 16.254], [7.188, 5.206, 16.352], [6.38, 8.55, 14.596], [4.048, 4.832, 13.245], [7.889, 9.644, 13.888], [8.951, 5.17, 12.273], [9.751, 7.754, 14.064], [5.119, 6.586, 17.702], [10.174, 5.668, 15.606], [3.258, 8.076, 14.094], [6.486, 2.221, 15.973], [1.339, 2.461, 13.41], [5.443, 5.384, 19.89], [0.39, 7.409, 15.472], [5.457, 3.951, 12.468], [4.259, 6.163, 16.076], [1.64, 9.157, 17.321], [6.405, 3.85, 15.259], [8.405, 5.841, 14.978], [0.16, 10.514, 17.711], [5.255, 1.31, 12.781], [2.622, 0.288, 17.535], [4.456, 9.324, 13.23]]}, "run_times": ["melt and quench of 2 cells with the learned potential PET-MAD, 64 runs (164 atoms): 2,658 to 6,344 s each on 4 vCPUs (AMD EPYC, Intel Xeon).", "r²SCAN relaxation, 128 runs (164 atoms): 89 to 1,094 s each on 16 vCPUs (AMD EPYC, Intel Xeon).", "HSE06 single point, 4 runs (164 atoms): 358 to 728 s each on 16 vCPUs (AMD EPYC, Intel Xeon)."]}